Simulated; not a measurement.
{"formula": "Y6Pd5Au", "space_group": "Immm", "property": "orbital make-up of the electronic states", "method": {"name": "r²SCAN, with Löwdin's projections of the states", "program": "our DFT code", "known_error": "In our tests on 61 crystals, our DFT code and VASP agreed within 0.05 eV on a centre and 1 point on a share nine times in ten, but another choice of orbitals often changes a share by 10 to 60% of itself, and typically moves a centre by 0.1 eV, or by 0.3 for an early metal's d and 0.7 for a metal's p."}, "notes": ["Our DFT code projects the states on free atoms' orbitals, made orthogonal by Löwdin's method, and our own script averages over energy, so counts and shares are approximate.", "A shell's centre is the mean energy of the middle 80% of its filled states, over all its element's atoms, and its marks are the means around their 10% and 90% points. Its count includes its share of the bonds, so a formally empty shell has one too.", "Energies are from the Fermi level, and states are counted down to −12 eV, or −17 for Y 4d. A shell may have gaps between its marks, so its centre is a mean and needn't be a level. Weight in a distant band can pull a mark far out, and the centre too.", "Densities of states are of both spins, and are converged to about 5%, except beside narrow peaks and in dips. Those at the Fermi level are averaged over about 0.1 eV, so beside a steep edge they take in its tail.", "The rest of the states lies in shells that aren't named, such as most elements' outer s, or in no orbital, as between the atoms. Most metals' empty p shells aren't projected on, so their neighbours' counts and shares take in part of that weight.", "The d shell of Y is wide enough to take in part of the neighbours' states, so its weight in the filled states and at the Fermi level can be too high.", "These states are calculated without spin–orbit coupling, which would split Au 5d."], "structure": {"cell": {"a": 4.971, "b": 7.021, "c": 14.906}, "sites": [["Y", "4g", 0, 0.2468, 0], ["Y", "8l", 0, 0.2515, 0.3319], ["Pd", "2b", 0, 0.5, 0.5], ["Pd", "4i", 0, 0, 0.1663], ["Pd", "4j", 0.5, 0, 0.3333], ["Au", "2c", 0.5, 0.5, 0]], "relaxed_in": "r²SCAN", "starting_structure": "a calculated one from the Alexandria database"}, "values": {"filled_shells": {"Y 4d": {"electrons_per_atom": 2.0, "centre_eV": -2.43, "lower_mark_eV": -4.7, "upper_mark_eV": -0.3}, "Pd 4d": {"electrons_per_atom": 9.3, "centre_eV": -3.39, "lower_mark_eV": -4.1, "upper_mark_eV": -2.5}, "Au 5d": {"electrons_per_atom": 9.5, "centre_eV": -5.33, "lower_mark_eV": -5.4, "upper_mark_eV": -4.4}}, "states_at_the_fermi_level_per_eV_per_atom": 0.63, "mean_states_per_eV_per_atom_in_ranges_from_the_fermi_level": {"−1.5 to 0 eV": 0.46, "−0.3 to 0 eV": 0.57, "0 to 0.3 eV": 0.64, "0 to 1.5 eV": 0.94}, "shares_at_the_fermi_level_percent": {"Y 4d": 58, "Pd 4d": 13, "Au 5d": 1, "the rest": 27}, "states_at_the_fermi_level_per_eV_per_atom_of_its_element": {"Y 4d": 0.74, "Pd 4d": 0.19, "Au 5d": 0.097}}, "ground_state": {"method": "r²SCAN", "program": "our DFT code", "energy_above_hull_meV_per_atom": 40, "magnetic_order": "none"}, "notes_on_the_results": {"notes": ["Within 1.5 eV of the Fermi level the density of states, per eV and atom and averaged over about 0.1 eV, is highest (1.77) at +1.25 eV. It stays above half of that from +0.83 to +1.43 eV. Within 1.5 eV of the Fermi level it is lowest (0.33) at −1.05 eV."]}, "run_times": {"this_property": ["Our DFT code, r²SCAN single point with density of states (12 atoms, 8×8×8 k-mesh, 14×14×14 k-mesh for the density of states): 69 s on 16 vCPUs (AMD EPYC)."]}}